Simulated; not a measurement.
{"material": "amorphous Hf₅₇Si₃₄Sc₉ oxide", "family": "amorphous high-κ oxides", "design": {"base": "Hf", "second": "Si", "second_percent": 34, "third": "Sc", "third_percent": 9, "fourth": null, "fourth_percent": 0, "nitrogen": 0}, "nominal_atomic_percent": {"Hf": 19.29, "O": 66.16, "Sc": 3.05, "Si": 11.51}, "method": "One cell of this glass, which learned potentials quenched from the melt and DFT then relaxed. One cell's values scatter about the glass's. Springs kept the hot anions from pairing. So fast a quench leaves more disorder than a real glass has, and the composition may really crystallise or unmix. VASP then calculated the cells in r²SCAN+rVV10 at one k-point, without spin. A cell counts as relaxed if no force is over 0.15 eV/Å. A learned potential proposes how the ions follow a strain or a field, and directions in which it slides are pinned. That can leave one cell's modulus a fifth too high. The moduli are Voigt's averages, an upper bound. Neighbours are counted within 1.32 times the cation's usual distance to its three nearest anions, and their means are over the cations. The mean bond length averages each kind of bond's median. The formation energy is from the elements' crystals and molecules, whose runs had their own cutoff and k-meshes, with no correction. The electrons' responses are plain r²SCAN's. The spectrum is of independent electrons on a finer mesh, with the empty bands raised by HSE06's shift. Tauc's line is fitted where α is 30,000 to 200,000 per cm, and no gap is given where it ends well below the cells' lowest transitions. The index is at 633 nm, from ε∞ in a finite field, with that spectrum's dispersion.", "check_against_measurements": {"summary": "Against measurements on dense films and bulk glasses of oxides and oxynitrides, this method's mean error, and its root-mean-square error in a change, were: density 1% low and 5% (45 cases); Young's modulus 18% low and 21% (29 cases); index 1% high and 3% (34 cases); dielectric constant κ 3% low and 37% (76 cases); Tauc gap 13% low and 23% (31 cases, and 1 with no value). Over amorphous materials of all sorts, they were 1% high and 2% for 50 bond lengths, and 1% high and 13% for 53 coordination numbers. No formation energy or thermal conductivity was compared.", "properties": {"density": {"bar": "met", "least_change_taken_as_resolved": "12%"}, "Young's modulus": {"bar": "missed, with an error in a change of 21% (23% among films), against a bar of 11% and 64% for predicting no change", "least_change_taken_as_resolved": "26%"}, "refractive index": {"bar": "missed, with an error in a change of 4.1% among films, against a bar of 3.5% and 19% for predicting no change", "least_change_taken_as_resolved": "7%"}, "dielectric constant κ": {"bar": "missed, with an error in a change of 37% (45% among films), against a bar of 15% and 90% for predicting no change", "least_change_taken_as_resolved": "57%"}, "Tauc gap": {"bar": "missed, with an error in a change of 23%, against a bar of 9% and 39% for predicting no change", "least_change_taken_as_resolved": "26%"}, "mean bond length": {"bar": "missed, with an error in a change of 2.7% among films, against a bar of 2% and 22% for predicting no change", "least_change_taken_as_resolved": "4%"}, "mean coordination number": {"bar": "missed, with an error in a change of 13% (15% among films), against a bar of 10% and 69% for predicting no change", "least_change_taken_as_resolved": "17%"}}}, "atoms_in_the_cell": {"Hf": 19, "O": 66, "Sc": 4, "Si": 11}, "density_g_per_cm3": 6.266, "youngs_modulus_gpa": 92.878, "mean_coordination": 5.324, "mean_bond_length_angstrom": 1.97, "formation_energy_ev_per_atom": -3.448, "bulk_modulus_gpa": 74.012, "shear_modulus_gpa": 35.976, "failures": [], "structure_from_the_learned_potential": {"cubic_cell_side_angstrom": 10.957, "positions_angstrom": {"Hf": [[8.117, 5.118, 7.474], [4.353, 2.126, 5.689], [0.416, 4.736, 7.409], [7.641, 5.828, 0.215], [8.349, 6.208, 3.936], [4.585, 1.088, 2.568], [3.32, 4.438, 3.206], [1.818, 8.007, 0.806], [4.019, 5.672, 10.848], [10.623, 8.666, 3.92], [8.777, 0.032, 9.229], [7.984, 2.94, 1.502], [9.901, 7.176, 9.355], [9.974, 3.017, 9.891], [2.72, 7.335, 5.723], [10.348, 0.848, 4.75], [3.617, 10.166, 7.453], [8.612, 8.794, 6.595], [8.391, 9.077, 1.373]], "O": [[3.438, 7.192, 9.62], [6.719, 3.878, 0.127], [9.558, 9.953, 5.273], [7.322, 5.905, 2.182], [5.006, 0.476, 6.731], [4.66, 7.67, 6.421], [2.62, 1.675, 10.362], [7.255, 6.971, 6.786], [6.876, 3.859, 8.323], [9.753, 10.28, 0.139], [8.034, 10.741, 7.412], [0.806, 3.259, 0.387], [1.94, 6.19, 7.509], [9.088, 4.258, 0.371], [6.777, 9.176, 5.723], [5.69, 0.601, 4.094], [1.391, 4.365, 3.127], [0.11, 1.198, 6.512], [9.379, 8.896, 8.52], [10.665, 1.012, 9.107], [2.475, 4.582, 9.799], [9.846, 5.061, 3.385], [9.593, 3.779, 8.014], [5.684, 1.767, 9.741], [0.496, 8.51, 2.093], [10.017, 6.275, 7.522], [4.731, 4.129, 9.658], [1.834, 5.852, 0.812], [4.796, 0.036, 0.683], [6.359, 2.584, 5.825], [4.687, 9.701, 8.942], [7.2, 10.552, 10.508], [1.037, 7.61, 4.806], [4.47, 5.166, 1.793], [3.767, 7.655, 1.33], [3.287, 10.583, 2.911], [9.619, 10.647, 2.623], [7.48, 3.291, 3.343], [5.819, 6.579, 10.932], [2.513, 9.52, 10.847], [0.898, 10.434, 4.178], [10.622, 2.524, 3.743], [4.451, 2.941, 3.826], [1.063, 2.946, 8.317], [2.774, 1.057, 5.037], [2.267, 8.586, 7.6], [8.091, 4.523, 5.463], [8.169, 6.084, 9.244], [0.921, 7.577, 9.724], [2.276, 0.639, 7.954], [8.474, 1.628, 5.127], [3.105, 9.427, 5.345], [9.545, 1.794, 1.019], [10.923, 5.122, 9.792], [0.901, 0.764, 1.296], [8.917, 7.956, 2.89], [6.299, 6.972, 4.312], [9.317, 7.441, 5.221], [6.493, 8.715, 1.587], [0.327, 4.362, 5.543], [3.559, 3.243, 7.011], [8.332, 1.945, 9.704], [3.428, 5.935, 4.493], [6.536, 1.528, 1.342], [2.987, 2.417, 1.874], [8.935, 7.523, 0.198]], "Sc": [[4.396, 9.144, 10.797], [5.548, 7.07, 2.256], [6.783, 0.351, 5.778], [3.209, 2.864, 8.911]], "Si": [[1.213, 4.758, 10.772], [7.617, 3.02, 4.926], [1.893, 1.955, 0.773], [2.167, 7.387, 8.656], [10.293, 0.375, 1.289], [0.054, 4.086, 3.938], [6.148, 3.343, 9.645], [6.089, 0.704, 10.932], [6.111, 7.658, 5.79], [2.527, 10.582, 4.335], [0.824, 1.343, 7.932]]}}, "structure_relaxed_by_dft": {"cubic_cell_side_angstrom": 10.937, "positions_angstrom": {"Hf": [[8.109, 5.116, 7.468], [4.327, 2.141, 5.691], [0.431, 4.727, 7.392], [7.623, 5.826, 0.219], [8.313, 6.199, 3.937], [4.585, 1.084, 2.562], [3.321, 4.423, 3.183], [1.819, 8.004, 0.808], [4.018, 5.653, 10.812], [10.587, 8.646, 3.911], [8.775, 0.017, 9.213], [7.984, 2.945, 1.511], [9.887, 7.16, 9.356], [9.955, 3.008, 9.86], [2.712, 7.321, 5.706], [10.317, 0.842, 4.738], [3.635, 10.129, 7.426], [8.6, 8.772, 6.596], [8.364, 9.076, 1.377]], "O": [[3.452, 7.183, 9.591], [6.712, 3.867, 0.132], [9.527, 9.935, 5.262], [7.292, 5.884, 2.186], [4.992, 0.497, 6.716], [4.636, 7.694, 6.446], [2.62, 1.671, 10.335], [7.237, 6.969, 6.798], [6.863, 3.856, 8.302], [9.742, 10.25, 0.142], [8.023, 10.714, 7.403], [0.805, 3.248, 0.384], [1.942, 6.186, 7.495], [9.073, 4.254, 0.362], [6.764, 9.16, 5.719], [5.698, 0.59, 4.073], [1.388, 4.358, 3.118], [0.117, 1.194, 6.494], [9.38, 8.884, 8.515], [10.65, 0.997, 9.094], [2.463, 4.58, 9.765], [9.809, 5.053, 3.364], [9.582, 3.779, 7.991], [5.683, 1.746, 9.727], [0.47, 8.513, 2.074], [10.007, 6.269, 7.517], [4.724, 4.098, 9.641], [1.844, 5.843, 0.816], [4.795, 0.02, 0.686], [6.329, 2.591, 5.826], [4.713, 9.674, 8.916], [7.208, 10.512, 10.514], [1.037, 7.586, 4.783], [4.471, 5.147, 1.773], [3.763, 7.628, 1.32], [3.278, 10.556, 2.888], [9.592, 10.638, 2.63], [7.441, 3.288, 3.347], [5.807, 6.572, 10.894], [2.535, 9.5, 10.818], [0.886, 10.408, 4.167], [10.577, 2.518, 3.715], [4.447, 2.933, 3.826], [1.05, 2.936, 8.315], [2.772, 1.054, 5.013], [2.246, 8.592, 7.591], [8.069, 4.526, 5.46], [8.157, 6.077, 9.233], [0.932, 7.562, 9.723], [2.289, 0.633, 7.929], [8.45, 1.632, 5.133], [3.097, 9.401, 5.321], [9.523, 1.786, 0.999], [10.901, 5.121, 9.774], [0.904, 0.761, 1.302], [8.879, 7.944, 2.89], [6.278, 6.956, 4.33], [9.306, 7.42, 5.216], [6.464, 8.683, 1.582], [0.315, 4.351, 5.524], [3.499, 3.28, 6.984], [8.308, 1.939, 9.67], [3.445, 5.945, 4.457], [6.539, 1.528, 1.341], [2.991, 2.421, 1.869], [8.909, 7.514, 0.208]], "Sc": [[4.424, 9.096, 10.773], [5.515, 7.048, 2.274], [6.775, 0.354, 5.773], [3.2, 2.866, 8.886]], "Si": [[1.21, 4.752, 10.756], [7.589, 3.022, 4.927], [1.893, 1.948, 0.77], [2.169, 7.386, 8.643], [10.278, 0.371, 1.289], [0.043, 4.08, 3.918], [6.152, 3.321, 9.63], [6.089, 0.688, 10.921], [6.09, 7.652, 5.806], [2.515, 10.559, 4.312], [0.832, 1.33, 7.918]]}}, "run_times": ["melt and quench on the learned potential PET-MAD-S 1.6 (with VASP's single points, to correct its pressure), 6 runs (98 to 101 atoms): 6,146 to 6,949 s each on 4 vCPUs (AMD EPYC).", "r²SCAN+rVV10 relaxation in VASP, 6 runs (98 to 101 atoms): 450 to 6,605 s each on 16 vCPUs (AMD EPYC).", "r²SCAN response to a field in VASP, 4 runs (98 to 101 atoms): 1,652 to 2,692 s each on 16 vCPUs (AMD EPYC).", "r²SCAN+rVV10 force constants in VASP, 4 runs (98 to 101 atoms): 666 to 823 s each on 16 vCPUs (AMD EPYC).", "r²SCAN+rVV10 elastic constants in VASP, 6 runs (98 to 101 atoms): 1,010 to 1,615 s each on 16 vCPUs (AMD EPYC, Intel Xeon).", "HSE06 levels in VASP, 4 runs (98 to 101 atoms): 147 to 407 s each on 16 vCPUs (AMD EPYC, Intel Xeon).", "r²SCAN optical spectrum in VASP, 4 runs (98 to 101 atoms): 749 to 807 s each on 16 vCPUs (AMD EPYC, Intel Xeon)."]}